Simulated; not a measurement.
{"formula": "MgCuAuGa", "space_group": "F-43m", "property": "orbital make-up of the electronic states", "method": {"name": "r²SCAN, with Löwdin's projections of the states", "program": "our DFT code", "known_error": "In our tests on 61 crystals, our DFT code and VASP agreed within 0.05 eV on a centre and 1 point on a share nine times in ten, but another choice of orbitals often changes a share by 10 to 60% of itself, and typically moves a centre by 0.1 eV, or by 0.3 for an early metal's d and 0.7 for a metal's p."}, "notes": ["Our DFT code projects the states on free atoms' orbitals, made orthogonal by Löwdin's method, and our own script averages over energy, so counts and shares are approximate.", "A shell's centre is the mean energy of the middle 80% of its filled states, over all its element's atoms, and its marks are the means around their 10% and 90% points. Its count includes its share of the bonds, so a formally empty shell has one too.", "Energies are from the Fermi level, and states are counted down to −12 eV, or −17 for Ga 4s and Ga 4p. A shell may have gaps between its marks, so its centre is a mean and needn't be a level. Weight in a distant band can pull a mark far out, and the centre too.", "Densities of states are of both spins, and are converged to about 5%, except beside narrow peaks and in dips. Those at the Fermi level are averaged over about 0.1 eV, so beside a steep edge they take in its tail.", "The rest of the states lies in shells that aren't named, such as most elements' outer s, or in no orbital, as between the atoms. Most metals' empty p shells aren't projected on, so their neighbours' counts and shares take in part of that weight.", "These states are calculated without spin–orbit coupling, which would split Au 5d."], "structure": {"cell": {"a": 6.269}, "sites": [["Mg", "4a", 0, 0, 0], ["Cu", "4c", 0.25, 0.25, 0.25], ["Au", "4d", 0.75, 0.75, 0.75], ["Ga", "4b", 0.5, 0.5, 0.5]], "relaxed_in": "r²SCAN", "starting_structure": "a calculated one from the Open Quantum Materials Database"}, "values": {"filled_shells": {"Cu 3d": {"electrons_per_atom": 9.8, "centre_eV": -3.38, "lower_mark_eV": -4.2, "upper_mark_eV": -2.6}, "Au 5d": {"electrons_per_atom": 9.7, "centre_eV": -5.73, "lower_mark_eV": -6.7, "upper_mark_eV": -4.0}, "Ga 4s": {"electrons_per_atom": 1.5, "centre_eV": -7.08, "lower_mark_eV": -9.7, "upper_mark_eV": -1.6}, "Ga 4p": {"electrons_per_atom": 3.1, "centre_eV": -3.81, "lower_mark_eV": -7.2, "upper_mark_eV": -0.7}}, "states_at_the_fermi_level_per_eV_per_atom": 0.2, "mean_states_per_eV_per_atom_in_ranges_from_the_fermi_level": {"−1.5 to 0 eV": 0.26, "−0.3 to 0 eV": 0.22, "0 to 0.3 eV": 0.21, "0 to 1.5 eV": 0.23}, "shares_at_the_fermi_level_percent": {"Ga 4p": 47, "Ga 4s": 9, "Cu 3d": 7, "Au 5d": 7, "the rest": 30}, "states_at_the_fermi_level_per_eV_per_atom_of_its_element": {"Cu 3d": 0.06, "Au 5d": 0.058, "Ga 4s": 0.074, "Ga 4p": 0.38}}, "ground_state": {"method": "r²SCAN", "program": "our DFT code", "energy_above_hull_meV_per_atom": 117, "magnetic_order": "none"}, "notes_on_the_results": {"notes": ["Within 1.5 eV of the Fermi level the density of states, per eV and atom and averaged over about 0.1 eV, is highest (0.32) at the lower end of that range. Within 1.5 eV of the Fermi level it is lowest (0.20) at the Fermi level."]}, "run_times": {"this_property": ["Our DFT code, r²SCAN single point with density of states (4 atoms, 10×10×10 k-mesh, 18×18×18 k-mesh for the density of states): 17 s on 4 vCPUs (AMD EPYC)."]}}